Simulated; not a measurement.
{"formula": "Sc4Ni2InGe4", "space_group": "C2/m", "property": "Bader charges", "method": {"name": "r²SCAN, with Bader's analysis of the density", "program": "our DFT code", "known_error": "In our tests on over 100 crystals, our DFT code's and VASP's mean charges of an element differed by 0.01 e in the median, and by about 0.3 e at most, in perchlorates, where our DFT code's match a calculation with all the electrons."}, "notes": ["Sites are numbered by element in the order of the structure's list, and are given only where an element's atoms differ by 0.05 e or more.", "A Bader charge is not an oxidation state: in a salt it's usually smaller, and in an alloy it also counts how the atoms share the space.", "Our own script averages the atoms' charges, and gives any maximum of the density on a bond between two like atoms of a non-metal or metalloid to those atoms.", "Electrons between the atoms, as in an electride, count as an atom's unless the density has a maximum there."], "structure": {"cell": {"a": 14.792, "b": 3.988, "c": 6.778, "beta": 107.97}, "sites": [["Sc", "4i", 0.3434, 0, 0.0674], ["Sc", "4i", 0.4111, 0, 0.6139], ["Ni", "4i", 0.2221, 0, 0.6172], ["In", "2a", 0, 0, 0], ["Ge", "4i", 0.0691, 0, 0.6594], ["Ge", "4i", 0.1972, 0, 0.2454]], "relaxed_in": "r²SCAN", "starting_structure": "a calculated one, made by putting other elements into a structure from the Materials Project or the Crystallography Open Database and relaxing it with the learned potential PET-OMat"}, "values": {"mean_charges_e": {"Sc": 1.52, "Ni": -0.48, "In": -0.45, "Ge": -1.17}, "charges_of_unlike_sites_e": {"Ge1": -1.23, "Ge2": -1.1}, "mean_basin_volumes_Å3": {"Sc": 11.6, "Ni": 14.5, "In": 25.6, "Ge": 22.3}}, "ground_state": {"method": "r²SCAN", "program": "our DFT code", "energy_above_hull_meV_per_atom": 0, "magnetic_order": "none"}, "run_times": {"this_property": ["Our DFT code, r²SCAN single point with Bader charges (11 atoms, 512 k-points): 24 s on 16 vCPUs (AMD EPYC)."]}}